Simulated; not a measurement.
{"material": "Cu(111) on In₂O₃(01−12) (corundum structure)", "family": "metal films on oxides and halides", "design": {"metal": "Cu(111)", "substrate": "rh-In2O3(01-12)"}, "interface": "Cu(111) on In₂O₃(01−12) (corundum structure)", "metal_structure": "fcc", "model": "A clean film on a clean face, at 0 K. It is strained to a common cell with at least six of its atoms to a layer, and never to a smaller one or a multiple of that, even where the two lattices match, so it usually meets the face at many different sites. The work of adhesion is the work to part them, or twice the metal's surface energy if that is less. The contact angle follows from it by the Young–Dupré equation.", "method": "r²SCAN+rVV10 with PAW at 450 eV, in the DFT code. The learned potential PET-MAD searched for the face's reconstruction and the film's placing, and DFT relaxed the lowest that it found, with the ceramic's lower half held and the film's outer layers rigid. There is no dipole correction. Each material's crystal and surface energy, and an insulator's band edges, were calculated once beforehand, and aren't among this design's timed runs.", "check_against_measurements": {"summary": "The work of adhesion was compared with published wetting, mostly read at second hand (Harding 1970, Ogino 1973, Li 1992, Gladkikh 2015, and others). Nearly all is of liquid drops, whose works were divided by 0.78, the median ratio of the liquids' measured tensions to the calculated surface energies. On 46 pairs, changes were 0.73 J/m² off, against 0.84 for predicting none, but changes of substrate alone were no better than predicting none, and Fe, Co and Ni on silica came out about 1 J/m² too low. So the least change is supported only for a change of metal. A single contact angle, fitted to all pairs, does better, at 0.60. Pairs that reacted in the laboratory were left out, though some are allowed here, such as Ti on MgO. The angle was not scored, and the height and the barrier are unchecked. Three pairs that were found later, on Y₂O₃ and BaTiO₃, were missed by 0.4 to 0.6 J/m², and leave those figures nearly as they are. Only 16 of the listed crystals were compared, so the rest are unchecked, as are films of Sb, Bi and compounds.", "properties": {"work of adhesion": {"bar": "missed, with an error in a change of 0.73 J/m² where at most 0.45 was allowed, and 73% of signs right where 80% were needed", "least_change_taken_as_resolved": "0.8 J/m²"}}, "failed": {"a work of adhesion's change between two substrates": "an error in a change of 0.68 J/m², against a bar of 0.45 and 0.60 for predicting no change"}}, "warnings": ["A barrier below about 1 eV may be no barrier at all, since r²SCAN's Fermi level stops near its own conduction edge, which lies up to 0.8 eV below HSE06's."], "caution": "Some of these results are doubtful; see the notes after them.", "work_of_adhesion_J_per_m2": 1.67, "work_to_part_J_per_m2": 1.67, "work_to_part_before_sides_relax_J_per_m2": 2.08, "work_to_part_by_PET_MAD_J_per_m2": 1.33, "given_back_as_sides_relax_J_per_m2": {"film": 0.11, "ceramic": 0.31}, "contact_angle_degrees": 96, "metal_surface_energy_J_per_m2": 1.85, "ceramic_surface_energy_mean_of_both_faces_J_per_m2": 1.52, "first_layer_above_highest_ceramic_atom_angstrom": 1.83, "first_layer_to_nearest_ceramic_atom": {"Cu–O": {"least_angstrom": 1.97, "mean_angstrom": 2.57, "film_atoms": 21, "film_atoms_near_the_least": 10, "near_means_within_angstrom": 0.35}, "Cu–In": {"least_angstrom": 2.54, "mean_angstrom": 2.82, "film_atoms": 21, "film_atoms_near_the_least": 13, "near_means_within_angstrom": 0.35}}, "in_the_top_angstrom_of_a_cell_of_the_bare_face": "2 O and 2 In", "area_angstrom2": 127.1, "film_principal_strains": [0.0685, 0.0314], "angle_as_laid_between_film_shortest_in_plane_bond_and_face_shortest_repeat_degrees": 11.9, "k_mesh": [3, 2, 1], "electron_barrier_with_HSE06_edges_eV": -0.03, "ceramic_HSE06_gap_on_its_mesh_eV": 2.8, "barrier_range_over_the_middle_atoms_eV": 0.24, "barrier_definition": "The bulk's HSE06 conduction edge, lined up on the electrostatic potential at the slab's middle atoms, less the slab's r²SCAN+rVV10 Fermi level. The range is the span of those atoms' line-ups. That span is between single sites of a thin, relaxed slab, and isn't the mean's error. In 173 test designs the innermost atoms alone moved the mean by at most about 0.25 eV.", "bulk_HSE06_and_r2SCAN_edges_seconds_on_16_CPUs": 55, "structure_relaxed_by_PET_MAD": {"cell_angstrom": [[5.497, 5.778, 0.0], [-10.995, 11.556, 0.0], [0.0, 0.0, 29.335]], "elements": ["O", "O", "O", "O", "O", "O", "O", "O", "In", "In", "In", "In", "In", "In", "In", "In", "O", "O", "O", "O", "O", "O", "O", "O", "In", "In", "In", "In", "In", "In", "In", "In", "O", "O", "O", "O", "O", "O", "O", "O", "O", "O", "O", "O", "O", "O", "O", "O", "In", "In", "In", "In", "In", "In", "In", "In", "O", "O", "O", "O", "O", "O", "O", "O", "In", "In", "In", "In", "In", "In", "In", "In", "O", "O", "O", "O", "O", "O", "O", "O", "O", "O", "O", "O", "O", "O", "O", "O", "In", "In", "In", "In", "In", "In", "In", "In", "O", "O", "O", "O", "O", "O", "O", "O", "In", "In", "In", "In", "In", "In", "In", "In", "O", "O", "O", "O", "O", "O", "O", "O", "Cu", "Cu", "Cu", "Cu", "Cu", "Cu", "Cu", "Cu", "Cu", "Cu", "Cu", "Cu", "Cu", "Cu", "Cu", "Cu", "Cu", "Cu", "Cu", "Cu", "Cu", "Cu", "Cu", "Cu", "Cu", "Cu", "Cu", "Cu", "Cu", "Cu", "Cu", "Cu", "Cu", "Cu", "Cu", "Cu", "Cu", "Cu", "Cu", "Cu", "Cu", "Cu", "Cu", "Cu", "Cu", "Cu", "Cu", "Cu", "Cu", "Cu", "Cu", "Cu", "Cu", "Cu", "Cu", "Cu", "Cu", "Cu", "Cu", "Cu", "Cu", "Cu", "Cu", "Cu", "Cu", "Cu", "Cu", "Cu", "Cu", "Cu", "Cu", "Cu", "Cu", "Cu", "Cu", "Cu", "Cu", "Cu", "Cu", "Cu", "Cu", "Cu", "Cu", "Cu"], "positions_angstrom": [[-3.57, 10.492, 5.5], [-9.067, 10.492, 5.5], [1.928, 4.714, 5.5], [-3.57, 4.714, 5.5], [-4.679, 7.603, 5.5], [-4.679, 13.381, 5.5], [0.818, 1.825, 5.5], [0.818, 7.603, 5.5], [-2.872, 6.669, 5.866], [-2.872, 12.447, 5.866], [-8.369, 12.447, 5.866], [2.625, 6.669, 5.866], [-5.377, 9.558, 5.866], [-5.377, 15.336, 5.866], [0.12, 3.78, 5.866], [0.12, 9.558, 5.866], [-1.116, 11.166, 6.536], [-6.613, 11.166, 6.536], [4.381, 5.388, 6.536], [-1.116, 5.388, 6.536], [-1.636, 8.277, 6.536], [-7.133, 8.277, 6.536], [-7.133, 14.055, 6.536], [-1.636, 2.499, 6.536], [-2.733, 9.87, 7.462], [-8.23, 9.87, 7.462], [2.764, 4.092, 7.462], [-2.733, 4.092, 7.462], [-5.516, 6.981, 7.462], [-5.516, 12.759, 7.462], [-0.019, 1.202, 7.462], [-0.019, 6.981, 7.462], [-3.573, 6.176, 7.88], [-3.573, 11.955, 7.88], [-9.07, 11.955, 7.88], [1.924, 6.176, 7.88], [-4.676, 9.066, 7.88], [-4.676, 14.844, 7.88], [0.821, 3.287, 7.88], [0.821, 9.066, 7.88], [-0.824, 7.212, 9.427], [-6.321, 7.212, 9.427], [-6.321, 12.991, 9.427], [-0.824, 1.434, 9.427], [-1.926, 10.102, 9.427], [-7.424, 10.102, 9.427], [3.571, 4.324, 9.427], [-1.926, 4.324, 9.427], [-5.497, 9.282, 9.801], [-5.497, 15.061, 9.801], [0.0, 3.504, 9.801], [0.0, 9.282, 9.801], [-2.75, 6.393, 9.801], [-2.75, 12.172, 9.801], [-8.248, 12.172, 9.801], [2.747, 6.393, 9.801], [-3.868, 7.982, 10.639], [-3.868, 13.76, 10.639], [1.629, 2.204, 10.639], [1.629, 7.982, 10.639], [-4.378, 10.871, 10.639], [-9.875, 10.871, 10.639], [1.12, 5.093, 10.639], [-4.378, 5.093, 10.639], [-5.494, 6.682, 11.472], [-5.5, 12.46, 11.472], [-0.008, 0.9, 11.468], [-0.008, 6.676, 11.46], [-2.749, 9.571, 11.468], [-8.245, 9.57, 11.471], [2.75, 3.79, 11.467], [-2.74, 3.787, 11.459], [-0.826, 8.744, 11.818], [-6.319, 8.74, 11.834], [-6.316, 14.517, 11.832], [-0.813, 2.962, 11.828], [-1.935, 5.854, 11.825], [-1.928, 11.637, 11.828], [-7.425, 11.626, 11.838], [3.562, 5.848, 11.832], [-3.556, 9.802, 13.457], [-9.04, 9.781, 13.477], [1.951, 4.001, 13.459], [-3.539, 4.017, 13.432], [-4.703, 6.926, 13.481], [-4.688, 12.709, 13.469], [0.793, 1.107, 13.453], [0.779, 6.894, 13.439], [-2.766, 6.094, 13.756], [-2.743, 11.905, 13.754], [-8.262, 11.883, 13.766], [2.711, 6.096, 13.758], [-5.485, 8.995, 13.763], [-5.49, 14.774, 13.763], [0.011, 3.204, 13.763], [0.019, 8.998, 13.734], [-1.115, 10.585, 14.59], [-6.61, 10.576, 14.629], [4.358, 4.778, 14.621], [-1.124, 4.78, 14.628], [-1.637, 7.685, 14.604], [-7.098, 7.704, 14.651], [-7.113, 13.452, 14.63], [-1.632, 1.889, 14.604], [-2.71, 9.316, 15.448], [-8.224, 9.314, 15.494], [2.75, 3.508, 15.475], [-2.74, 3.499, 15.446], [-5.506, 6.404, 15.495], [-5.494, 12.185, 15.472], [-0.038, 0.612, 15.464], [-0.038, 6.416, 15.463], [-3.519, 11.363, 15.809], [-9.063, 11.333, 15.861], [1.91, 5.564, 15.84], [-3.56, 5.548, 15.817], [-4.639, 8.477, 15.966], [-4.728, 14.245, 15.968], [0.8, 2.641, 15.831], [0.807, 8.45, 15.76], [3.308, 8.29, 17.884], [-0.488, 4.468, 17.789], [-3.038, 5.04, 17.716], [1.56, 6.232, 17.734], [-1.2, 6.885, 17.874], [-3.817, 7.475, 17.743], [-6.549, 7.93, 17.774], [0.596, 8.775, 17.698], [-1.945, 9.307, 17.951], [-4.723, 9.85, 17.698], [-7.226, 10.417, 17.839], [-9.799, 11.068, 17.75], [-0.267, 11.258, 17.93], [-2.803, 11.738, 17.658], [-5.51, 12.284, 18.019], [-7.94, 12.933, 17.758], [0.365, 2.085, 17.738], [-3.639, 14.217, 17.809], [-6.151, 14.816, 17.632], [2.303, 3.822, 17.984], [4.117, 5.798, 17.832], [4.467, 7.268, 19.787], [0.721, 3.423, 19.807], [-1.901, 4.02, 19.778], [2.617, 5.372, 19.828], [0.026, 5.887, 19.76], [-2.706, 6.459, 19.772], [-5.267, 6.989, 19.783], [1.783, 7.786, 19.745], [-0.754, 8.366, 19.821], [-3.487, 8.893, 19.785], [-6.062, 9.439, 19.78], [-8.713, 9.977, 19.771], [1.033, 10.243, 19.754], [-1.662, 10.846, 19.834], [-4.194, 11.322, 19.773], [-6.944, 11.893, 19.851], [-9.478, 12.514, 19.749], [-2.435, 13.267, 19.742], [-5.012, 13.85, 19.823], [-7.541, 14.378, 19.787], [-5.744, 16.303, 19.734], [0.08, 0.484, 21.779], [1.912, 2.41, 21.779], [-0.706, 2.961, 21.779], [3.744, 4.336, 21.779], [1.127, 4.887, 21.779], [-1.491, 5.437, 21.779], [-4.109, 5.987, 21.779], [2.959, 6.813, 21.779], [0.341, 7.363, 21.779], [-2.276, 7.913, 21.779], [-4.894, 8.464, 21.779], [-7.512, 9.014, 21.779], [2.174, 9.289, 21.779], [-0.444, 9.84, 21.779], [-3.062, 10.39, 21.779], [-5.68, 10.94, 21.779], [-8.297, 11.49, 21.779], [-1.229, 12.316, 21.779], [-3.847, 12.866, 21.779], [-6.465, 13.416, 21.779], [-4.632, 15.343, 21.779], [3.308, 8.28, 23.835], [-0.357, 4.428, 23.835], [-2.974, 4.978, 23.835], [1.476, 6.354, 23.835], [-1.142, 6.904, 23.835], [-3.76, 7.455, 23.835], [-6.378, 8.005, 23.835], [0.69, 8.831, 23.835], [-1.927, 9.381, 23.835], [-4.545, 9.931, 23.835], [-7.163, 10.482, 23.835], [-9.781, 11.032, 23.835], [-0.095, 11.307, 23.835], [-2.713, 11.857, 23.835], [-5.33, 12.408, 23.835], [-7.948, 12.958, 23.835], [0.428, 1.952, 23.835], [-3.498, 14.334, 23.835], [-6.116, 14.884, 23.835], [2.261, 3.878, 23.835], [4.093, 5.804, 23.835]]}, "structure_relaxed_by_DFT": {"cell_angstrom": [[5.497, 5.778, 0.0], [-10.995, 11.556, 0.0], [0.0, 0.0, 29.335]], "elements": ["O", "O", "O", "O", "O", "O", "O", "O", "In", "In", "In", "In", "In", "In", "In", "In", "O", "O", "O", "O", "O", "O", "O", "O", "In", "In", "In", "In", "In", "In", "In", "In", "O", "O", "O", "O", "O", "O", "O", "O", "O", "O", "O", "O", "O", "O", "O", "O", "In", "In", "In", "In", "In", "In", "In", "In", "O", "O", "O", "O", "O", "O", "O", "O", "In", "In", "In", "In", "In", "In", "In", "In", "O", "O", "O", "O", "O", "O", "O", "O", "O", "O", "O", "O", "O", "O", "O", "O", "In", "In", "In", "In", "In", "In", "In", "In", "O", "O", "O", "O", "O", "O", "O", "O", "In", "In", "In", "In", "In", "In", "In", "In", "O", "O", "O", "O", "O", "O", "O", "O", "Cu", "Cu", "Cu", "Cu", "Cu", "Cu", "Cu", "Cu", "Cu", "Cu", "Cu", "Cu", "Cu", "Cu", "Cu", "Cu", "Cu", "Cu", "Cu", "Cu", "Cu", "Cu", "Cu", "Cu", "Cu", "Cu", "Cu", "Cu", "Cu", "Cu", "Cu", "Cu", "Cu", "Cu", "Cu", "Cu", "Cu", "Cu", "Cu", "Cu", "Cu", "Cu", "Cu", "Cu", "Cu", "Cu", "Cu", "Cu", "Cu", "Cu", "Cu", "Cu", "Cu", "Cu", "Cu", "Cu", "Cu", "Cu", "Cu", "Cu", "Cu", "Cu", "Cu", "Cu", "Cu", "Cu", "Cu", "Cu", "Cu", "Cu", "Cu", "Cu", "Cu", "Cu", "Cu", "Cu", "Cu", "Cu", "Cu", "Cu", "Cu", "Cu", "Cu", "Cu"], "positions_angstrom": [[-3.57, 10.492, 5.5], [-9.067, 10.492, 5.5], [1.928, 4.714, 5.5], [-3.57, 4.714, 5.5], [-4.679, 7.603, 5.5], [-4.679, 13.381, 5.5], [0.818, 1.825, 5.5], [0.818, 7.603, 5.5], [-2.872, 6.669, 5.866], [-2.872, 12.447, 5.866], [-8.369, 12.447, 5.866], [2.625, 6.669, 5.866], [-5.377, 9.558, 5.866], [-5.377, 15.336, 5.866], [0.12, 3.78, 5.866], [0.12, 9.558, 5.866], [-1.116, 11.166, 6.536], [-6.613, 11.166, 6.536], [4.381, 5.388, 6.536], [-1.116, 5.388, 6.536], [-1.636, 8.277, 6.536], [-7.133, 8.277, 6.536], [-7.133, 14.055, 6.536], [-1.636, 2.499, 6.536], [-2.733, 9.87, 7.462], [-8.23, 9.87, 7.462], [2.764, 4.092, 7.462], [-2.733, 4.092, 7.462], [-5.516, 6.981, 7.462], [-5.516, 12.759, 7.462], [-0.019, 1.202, 7.462], [-0.019, 6.981, 7.462], [-3.573, 6.176, 7.88], [-3.573, 11.955, 7.88], [-9.07, 11.955, 7.88], [1.924, 6.176, 7.88], [-4.676, 9.066, 7.88], [-4.676, 14.844, 7.88], [0.821, 3.287, 7.88], [0.821, 9.066, 7.88], [-0.824, 7.212, 9.427], [-6.321, 7.212, 9.427], [-6.321, 12.991, 9.427], [-0.824, 1.434, 9.427], [-1.926, 10.102, 9.427], [-7.424, 10.102, 9.427], [3.571, 4.324, 9.427], [-1.926, 4.324, 9.427], [-5.497, 9.282, 9.801], [-5.497, 15.061, 9.801], [0.0, 3.504, 9.801], [0.0, 9.282, 9.801], [-2.75, 6.393, 9.801], [-2.75, 12.172, 9.801], [-8.248, 12.172, 9.801], [2.747, 6.393, 9.801], [-3.868, 7.982, 10.639], [-3.868, 13.76, 10.639], [1.629, 2.204, 10.639], [1.629, 7.982, 10.639], [-4.378, 10.871, 10.639], [-9.875, 10.871, 10.639], [1.12, 5.093, 10.639], [-4.378, 5.093, 10.639], [-5.492, 6.685, 11.487], [-5.499, 12.462, 11.482], [-0.01, 0.901, 11.475], [-0.008, 6.679, 11.472], [-2.748, 9.573, 11.48], [-8.245, 9.57, 11.482], [2.75, 3.791, 11.48], [-2.742, 3.792, 11.474], [-0.821, 8.752, 11.81], [-6.313, 8.751, 11.821], [-6.312, 14.528, 11.818], [-0.813, 2.97, 11.816], [-1.939, 5.865, 11.816], [-1.929, 11.646, 11.815], [-7.428, 11.634, 11.82], [3.558, 5.857, 11.82], [-3.556, 9.818, 13.443], [-9.045, 9.793, 13.463], [1.948, 4.01, 13.449], [-3.548, 4.037, 13.426], [-4.694, 6.944, 13.471], [-4.683, 12.722, 13.452], [0.799, 1.121, 13.433], [0.786, 6.906, 13.429], [-2.763, 6.109, 13.764], [-2.742, 11.916, 13.755], [-8.262, 11.888, 13.76], [2.71, 6.099, 13.764], [-5.479, 9.008, 13.765], [-5.487, 14.779, 13.764], [0.013, 3.212, 13.762], [0.019, 9.003, 13.745], [-1.109, 10.606, 14.571], [-6.615, 10.596, 14.596], [4.362, 4.796, 14.593], [-1.124, 4.801, 14.597], [-1.631, 7.704, 14.594], [-7.099, 7.728, 14.615], [-7.114, 13.468, 14.591], [-1.634, 1.907, 14.581], [-2.7, 9.341, 15.45], [-8.214, 9.33, 15.493], [2.763, 3.51, 15.481], [-2.73, 3.519, 15.449], [-5.519, 6.428, 15.5], [-5.504, 12.198, 15.468], [-0.043, 0.624, 15.447], [-0.039, 6.425, 15.472], [-3.524, 11.396, 15.787], [-9.071, 11.356, 15.833], [1.919, 5.576, 15.819], [-3.559, 5.589, 15.818], [-4.642, 8.527, 15.948], [-4.735, 14.271, 15.947], [0.794, 2.657, 15.806], [0.822, 8.464, 15.747], [3.316, 8.282, 17.866], [-0.489, 4.482, 17.766], [-3.032, 5.015, 17.702], [1.551, 6.237, 17.713], [-1.216, 6.892, 17.86], [-3.816, 7.442, 17.71], [-6.576, 7.923, 17.753], [0.595, 8.777, 17.682], [-1.943, 9.297, 17.938], [-4.731, 9.817, 17.661], [-7.226, 10.418, 17.827], [-9.796, 11.081, 17.719], [-0.281, 11.249, 17.909], [-2.814, 11.724, 17.64], [-5.492, 12.271, 18.007], [-7.919, 12.935, 17.733], [0.37, 2.089, 17.711], [-3.662, 14.228, 17.78], [-6.163, 14.829, 17.618], [2.31, 3.823, 17.978], [4.107, 5.807, 17.81], [4.472, 7.272, 19.755], [0.716, 3.435, 19.771], [-1.902, 4.022, 19.75], [2.621, 5.38, 19.796], [0.026, 5.895, 19.732], [-2.711, 6.459, 19.75], [-5.274, 6.993, 19.743], [1.787, 7.793, 19.718], [-0.748, 8.368, 19.793], [-3.498, 8.891, 19.745], [-6.058, 9.431, 19.753], [-8.719, 9.985, 19.737], [1.025, 10.251, 19.724], [-1.672, 10.848, 19.802], [-4.194, 11.312, 19.742], [-6.949, 11.892, 19.816], [-9.468, 12.526, 19.711], [-2.454, 13.27, 19.721], [-5.021, 13.852, 19.784], [-7.542, 14.382, 19.769], [-5.744, 16.308, 19.705], [0.084, 0.48, 21.734], [1.917, 2.406, 21.734], [-0.701, 2.956, 21.734], [3.749, 4.332, 21.734], [1.131, 4.882, 21.734], [-1.486, 5.432, 21.734], [-4.104, 5.983, 21.734], [2.964, 6.808, 21.734], [0.346, 7.358, 21.734], [-2.272, 7.909, 21.734], [-4.89, 8.459, 21.734], [-7.507, 9.009, 21.734], [2.178, 9.284, 21.734], [-0.439, 9.835, 21.734], [-3.057, 10.385, 21.734], [-5.675, 10.935, 21.734], [-8.293, 11.486, 21.734], [-1.225, 12.311, 21.734], [-3.842, 12.862, 21.734], [-6.46, 13.412, 21.734], [-4.628, 15.338, 21.734], [3.313, 8.276, 23.79], [-0.352, 4.424, 23.79], [-2.97, 4.974, 23.79], [1.48, 6.35, 23.79], [-1.137, 6.9, 23.79], [-3.755, 7.45, 23.79], [-6.373, 8.001, 23.79], [0.695, 8.826, 23.79], [-1.923, 9.376, 23.79], [-4.54, 9.926, 23.79], [-7.158, 10.477, 23.79], [-9.776, 11.027, 23.79], [-0.09, 11.302, 23.79], [-2.708, 11.853, 23.79], [-5.326, 12.403, 23.79], [-7.944, 12.953, 23.79], [0.433, 1.947, 23.79], [-3.493, 14.329, 23.79], [-6.111, 14.879, 23.79], [2.266, 3.873, 23.79], [4.098, 5.799, 23.79]]}, "notes_on_the_results": {"known_limit": "The work to part is the strained film's, while the metal's surface energy is the unstrained one. The contact angle, the cap on the work of adhesion and any interface energy therefore mix the two, and may be biased where the strain changes the film's area by over 5%, as it does in this cell. The size of that bias wasn't calculated. The size of a negative barrier is unsure. Such a value says only that this method finds no barrier, with r²SCAN+rVV10's Fermi level above even HSE06's bulk conduction edge. Electrons can then enter the ceramic and bend its bands over 1 to 3 nm, so the value depends on the depth at which it's read, which here is the middle of a thin slab. On TiO₂ and titanates, and less so on NaTaO₃ and WO₃, a negative value may come more from the line-up than from bending, as it depends on which atoms place the edge. Which atoms place the edge correctly wasn't established."}, "run_times": ["search of a film's placings with PET-MAD (204 atoms): 130 s on 16 vCPUs (AMD EPYC).", "r²SCAN+rVV10 relaxation of a slab, 5 runs (84 to 204 atoms): 56 to 610 s each on 16 vCPUs (AMD EPYC).", "r²SCAN+rVV10 levels of a slab (204 atoms): 248 s on 16 vCPUs (AMD EPYC)."]}